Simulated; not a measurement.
{"material": "amorphous Hf₈₀Lu₂₀ oxynitride with 50% N", "nominal_atomic_percent": {"Hf": 31.75, "Lu": 7.94, "N": 30.16, "O": 30.16}, "how_its_cells_were_made": "The learned potential PET-MAD-S 1.6 cooled 6 melts of about 99 atoms (starting temperature 4200 to 4500 K) at 99 to 830 K/ps, with its pressure corrected to DFT's, to 45% of their starting temperature, and then to 300 K in a few ps. VASP, in r²SCAN+rVV10 without spin, then relaxed each glass's atoms and volume at 0 K. Springs kept the hot anions from pairing. So fast a quench leaves more disorder than a real glass has, and the composition may really crystallise or unmix.", "cells": 6, "density": {"method": "The volume that VASP's r²SCAN+rVV10 gave after the learned potential's quench.", "known_error": "It was 4% from the measured density (root mean square) in 45 oxide glasses and dense films.", "g_per_cm3": 10.0}, "thermal_conductivity": {"method": "Calculated by the harmonic theory of Allen and Feldman, in r²SCAN+rVV10 without spin, by our plane-wave PAW DFT code. That relaxed each cell's atoms again at its volume, to 0.003 eV/Å, and found its force constants by perturbation theory, at 500 eV and Γ. They were interpolated to 4×4×4 wavevectors, with the long-ranged forces of the Born charges. A mode's diffusivity sums its couplings to the others by the heat flux, and we gave that sum's delta function a Gaussian's standard deviation of 1.1 meV, which is four spacings of the lower half of the modes. The modes have Bose–Einstein statistics, and the structure is frozen at every temperature. Anharmonicity, the long free paths of sound waves, any electrons' heat and a film's interfaces are left out.", "known_error": "It usually reads low, and it failed its check on films. For about 55 bulk oxide glasses at room temperature, it gave a median 0.8 of the measured value, and 0.65 to 1.1 for eight in ten. About a quarter of those were measured as diffusivities, which we multiplied by our own heat capacities. For 19 oxide and nitride films the median was 0.8 too, but that range was 0.5 to 1.6, and it predicted the changes between one laboratory's films no better than assuming none. In–Zn and In–Ga–Zn oxides read 0.45 to 0.75, and no oxide of Hf or Zr could be checked. Other temperatures are nearly unchecked, and the cold values can be much lower still, as Si₃N₄'s was at 100 K.", "numerical_tests": "In tests on three to fourteen oxide cells each, other k-points, a higher cutoff or HSE06 moved the value at 300 K by under 2%. Twice the atoms moved Al₂O₃'s by 2%, and SiO₂'s by −1 ± 8%. VASP's force constants, with our own sum, agreed within 3% in two cells.", "at_300_k_w_per_m_k": 0.776, "its_standard_error_over_the_cells": 0.01, "by_cell_at_300_k_w_per_m_k": {"1": 0.801, "2": 0.725, "3": 0.826, "4": 0.757, "5": 0.78, "6": 0.769}, "thermal_diffusivity_at_300_k_mm2_per_s": 0.322, "by_temperature_w_per_m_k": {"100 K": 0.41, "150 K": 0.542, "200 K": 0.645, "250 K": 0.721, "300 K": 0.776, "400 K": 0.846, "500 K": 0.884, "600 K": 0.908}}, "minimum_thermal_conductivity": {"method": "Cahill and Pohl's formula, for comparison, with the speeds of sound from Voigt's averages of VASP's r²SCAN+rVV10 elastic constants. For those a learned potential proposed how the ions follow a strain.", "known_error": "For about 75 oxides and nitrides, the value at 300 K was a median 1.0 times the measured one, and 0.7 to 1.6 for eight in ten. Such cells' Young's moduli average about a fifth under the measured ones, so the speeds are probably a tenth low.", "longitudinal_and_transverse_speeds_km_per_s": [4.68, 2.37], "at_300_k_w_per_m_k": 0.85, "at_high_temperature_w_per_m_k": 0.94}, "thermodynamics": {"method": "Our harmonic sums over the same r²SCAN+rVV10 modes of our DFT code, at constant volume.", "known_error": "They weren't checked against measurements. They leave out anharmonicity, expansion, the glass transition and the configurational entropy.", "heat_capacity_j_per_g_k": {"100 K": 0.11, "150 K": 0.156, "200 K": 0.193, "250 K": 0.22, "300 K": 0.24, "400 K": 0.266, "500 K": 0.281, "600 K": 0.29}, "vibrational_entropy_at_300_k_j_per_k_and_mole_of_atoms": 21.8, "zero_point_energy_mev_per_atom": 65.3}, "vibrations": {"method": "Our sums over the same harmonic r²SCAN+rVV10 modes and Allen–Feldman diffusivities of our DFT code, with the cells pooled. A participation ratio is 1 where all atoms share a mode's energy equally.", "known_error": "They weren't checked against measurements. In four cells of various glasses, VASP's wavenumbers agreed within about 5 cm⁻¹ (root mean square). So small a cell describes the lowest band poorly, and overstates a localised mode's participation ratio.", "columns": ["per cent of the modes", "their mean diffusivity in mm²/s", "per cent of the conductivity at 300 K", "their mean participation ratio at Γ", "per cent of the infrared intensity at Γ, by the Born charges of every cell"], "by_wavenumber_per_cm": {"0 to 50": [2.3, 0.725, 6.7, 0.19, 0.2], "50 to 100": [10.2, 0.43, 17.6, 0.25, 0.8], "100 to 150": [12.5, 0.379, 18.7, 0.27, 1.4], "150 to 200": [10.1, 0.316, 12.2, 0.29, 2.6], "200 to 250": [7.2, 0.18, 4.8, 0.28, 4.4], "250 to 300": [4.6, 0.201, 3.3, 0.23, 11.8], "300 to 350": [5.3, 0.275, 4.8, 0.26, 13.6], "350 to 400": [6.2, 0.308, 5.9, 0.27, 13.6], "400 to 450": [6.6, 0.318, 6.1, 0.27, 14.4], "450 to 500": [6.8, 0.3, 5.5, 0.28, 9.2], "500 to 550": [6.5, 0.289, 4.6, 0.28, 9.1], "550 to 600": [6.0, 0.28, 3.7, 0.26, 7.3], "600 to 650": [4.2, 0.266, 2.3, 0.25, 4.5], "650 to 700": [3.5, 0.278, 1.8, 0.24, 2.5], "700 to 750": [3.5, 0.246, 1.4, 0.19, 2.1], "750 to 800": [2.6, 0.159, 0.6, 0.12, 1.5], "800 to 850": [1.3, 0.079, 0.1, 0.08, 0.7], "850 to 900": [0.6, 0.066, 0.0, 0.05, 0.4]}}, "dielectric_response": {"method": "Perturbation theory in r²SCAN+rVV10 by our DFT code, on a shifted 2×2×2 mesh, with the ions' part from the harmonic modes at Γ. One soft mode can dominate that part in a cell, so these are medians over every cell.", "known_error": "These weren't themselves checked against measurements. In 356 oxide cells both constants were a median 2% above those of a method in VASP, whose static constant erred by about 25% against measured oxides. That one was 1.6 to 1.8 times too high for five of nine films with much La or Zr, and only 0.4 to 0.6 of the four highest measured constants, those of Nb₂O₅, SrTa₂O₆, LaLuO₃ and a bismuth borate.", "electronic_dielectric_constant": 5.91, "static_dielectric_constant": 24.9, "mean_born_charges_e": {"Hf": 4.76, "Lu": 3.83, "N": -3.31, "O": -2.71}}, "notes_on_the_results": {"remarks": ["3 of the 6 melts showed Bragg peaks at first, and ended amorphous only when cooled again, faster."]}, "run_times": ["r²SCAN+rVV10 relaxation, perturbation theory with a field and Allen–Feldman sums in our DFT code, 6 runs (96 to 101 atoms): 926 to 1,103 s each on 16 vCPUs (AMD EPYC)."]}